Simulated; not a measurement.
{"formula": "Tl2HgZnCl6", "space_group": "C2/m", "property": "orbital make-up of the electronic states", "method": {"name": "r²SCAN+rVV10, with Löwdin's projections of the states", "program": "our DFT code", "known_error": "In our tests on 61 crystals, our DFT code and VASP agreed within 0.05 eV on a centre and 1 point on a share nine times in ten, but another choice of orbitals often changes a share by 10 to 60% of itself, and typically moves a centre by 0.1 eV, or by 0.3 for an early metal's d and 0.7 for a metal's p."}, "notes": ["Our DFT code projects the states on free atoms' orbitals, made orthogonal by Löwdin's method, and our own script averages over energy, so counts and shares are approximate.", "A shell's centre is the mean energy of the middle 80% of its filled states, over all its element's atoms, and its marks are the means around their 10% and 90% points. Its count includes its share of the bonds, so a formally empty shell has one too.", "In our tests against measurement (in arXiv:1505.05245 and arXiv:2007.11150), r²SCAN put the d states of Zn and Cd 1.6 to 3.2 eV too high.", "Energies are from the valence-band top, and states are counted down to −17 eV. A shell may have gaps between its marks, so its centre is a mean and needn't be a level. Weight in a distant band can pull a mark far out, and the centre too.", "The shares of the highest filled and the lowest empty state are means over any states that are degenerate with them. Those within 0.3 eV can differ, since a flatter band nearby can outweigh that state.", "These states are calculated without spin–orbit coupling, which would split Hg 5d and Tl 6p.", "The remaining notes are on the crystal's structure and ground state.", "Without spin–orbit coupling, the gap in r²SCAN+rVV10 of a halide of Tl or Pb is typically about 10% too narrow."], "caution": "Some of these results are doubtful; see the notes after them.", "structure": {"cell": {"a": 11.874, "b": 7.058, "c": 7.526, "beta": 125.02}, "sites": [["Tl", "4i", 0.2396, 0, 0.7264], ["Hg", "2a", 0, 0, 0], ["Zn", "2d", 0, 0.5, 0.5], ["Cl", "4i", 0.2445, 0, 0.1629], ["Cl", "8j", 0.0431, 0.2624, 0.3203]], "relaxed_in": "r²SCAN+rVV10", "starting_structure": "a calculated one from the Alexandria database"}, "values": {"filled_shells": {"Tl 6s": {"electrons_per_atom": 2.0, "centre_eV": -2.75, "lower_mark_eV": -4.1, "upper_mark_eV": -0.3}, "Tl 6p": {"electrons_per_atom": 0.7, "centre_eV": null, "lower_mark_eV": null, "upper_mark_eV": -1.1}, "Hg 5d": {"electrons_per_atom": 9.9, "centre_eV": -5.63, "lower_mark_eV": -6.4, "upper_mark_eV": -3.8}, "Zn 3d": {"electrons_per_atom": 10.0, "centre_eV": -5.46, "lower_mark_eV": -5.8, "upper_mark_eV": -4.6}, "Cl 3p": {"electrons_per_atom": 5.6, "centre_eV": -1.83, "lower_mark_eV": -4.5, "upper_mark_eV": -0.5}}, "shares_within_0.3_eV_of_the_valence_band_top_percent": {"Cl 3p": 73, "Tl 6s": 19, "Hg 5d": 4, "Zn 3d": 2, "Tl 6p": 1, "the rest": 1}, "shares_within_0.3_eV_of_the_conduction_band_bottom_percent": {"Cl 3p": 29, "Hg 5d": 2, "Tl 6s": 1, "the rest": 67}, "shares_of_the_highest_filled_state_percent": {"Cl 3p": 78, "Tl 6s": 10, "Hg 5d": 8, "Zn 3d": 3, "the rest": 1}, "shares_of_the_lowest_empty_state_percent": {"Cl 3p": 30, "Hg 5d": 3, "Tl 6s": 2, "the rest": 65}}, "ground_state": {"method": "r²SCAN+rVV10", "program": "our DFT code", "energy_above_hull_meV_per_atom": 39, "magnetic_order": "none"}, "notes_on_the_results": {"notes": ["Part of Tl 6p lies far down, among the s bands, which pull its lower mark down to −14.5 eV, and can pull its centre too, which comes out at −4.88 eV, so neither is given as a value.", "The rest of the states lies in shells that aren't named, such as most elements' outer s, or in no orbital, as between the atoms. At the conduction-band bottom it is so large that the named shells are a poor description. Most metals' empty p shells aren't projected on, so their neighbours' counts and shares take in part of that weight.", "The remaining notes are on the crystal's structure and ground state.", "The crystal's relaxation began in space group P-1 with 10 atoms in the primitive cell, and ended within 0.03 Å of the higher symmetry of space group C2/m."]}, "run_times": {"this_property": ["Our DFT code, r²SCAN+rVV10 single point with density of states (10 atoms, 100 k-points, 990-point k-mesh for the density of states): 28 s on 16 vCPUs (AMD EPYC)."]}}